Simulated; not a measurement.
{"formula": "La4Bi2S9", "space_group": "Pnma", "property": "point defect", "of": {"defect": "interstitial H"}, "method": {"name": "r²SCAN+rVV10 supercell at one k-point, searched from several starting structures in PBEsol, corrected for its size, and set against HSE06's band edges", "program": "VASP 6.6.1, with our DFT code for the band edges and the permittivity, and pydefect 0.10.1 for the correction", "known_error": "Hydrogen's levels were 0.07 eV from measured ones on average in eight semiconductors; formation energies were 0.5 eV off for Schottky and Frenkel pairs, nearly all in halides, and a like calculation of neutral oxygen vacancies was 0.8 eV off."}, "notes": ["Charges from +1 to −1 were calculated, in a supercell of 180 atoms whose images lie 12.1 Å apart. There, at one mean-value k-point, away from Γ, VASP relaxed eleven defect structures with PBEsol, and then, with r²SCAN+rVV10, the best at each charge that the defect held. A relaxation stops, often at its first step in the second functional, once it is predicted to gain under 4 meV more in the first or 8 meV in the second, and that gain is counted. One that runs out of steps may have up to 50 meV left. The size correction (after Kumagai and Oba) uses a static permittivity of 23 to 30 by axis.", "H₂ is taken as no richer than at 1000 K and 1 bar, and all else is at 0 K. Steam and hydrogen's other gaseous compounds are counted only as solids at 0 K, so in a crystal that hydrogen reduces easily the true formation energy is higher.", "Only its likeliest places were calculated, so a lower one may have been missed. Only the nearest neighbours are listed, so longer bonds may be left out."], "caution": "Some of these results are doubtful; see the notes after them.", "values": {"host_band_gap_eV": 1.71, "stable_charges": [1, -1], "transition_levels": [{"charges": "+1/-1", "above_valence_band_eV": 0.93, "below_conduction_band_eV": 0.78}], "formation_energy_with_fermi_level_at_valence_band_top_eV": {"+1": 0.21, "-1": 2.07}, "formation_energy_with_fermi_level_in_mid_gap_eV": 1.07, "growth_for_these_energies": {"favours_the_defect": "most", "chemical_potentials_from_elements_at_0_K_eV": {"H": -0.71}, "in_equilibrium_with": ["H₂ gas at 1000 K and 1 bar"]}}, "structure": {"cell": {"a": 28.467, "b": 4.025, "c": 12.907}, "sites": [["La", "4c", 0.0509, 0.25, 0.2444], ["La", "4c", 0.1866, 0.25, 0.1124], ["La", "4c", 0.3075, 0.25, 0.9319], ["La", "4c", 0.3206, 0.25, 0.2674], ["Bi", "4c", 0.0606, 0.25, 0.5742], ["Bi", "4c", 0.4344, 0.25, 0.4445], ["S", "4c", 0.1341, 0.25, 0.9013], ["S", "4c", 0.1453, 0.25, 0.322], ["S", "4c", 0.1574, 0.25, 0.598], ["S", "4c", 0.2558, 0.25, 0.7358], ["S", "4c", 0.2687, 0.25, 0.469], ["S", "4c", 0.3881, 0.25, 0.6286], ["S", "4c", 0.4396, 0.25, 0.2115], ["S", "4c", 0.4602, 0.25, 0.9049], ["S", "4c", 0.4987, 0.25, 0.6119]], "relaxed_in": "r²SCAN+rVV10", "starting_structure": "a calculated one from the Materials Project"}, "ground_state": {"method": "r²SCAN+rVV10", "program": "our DFT code", "energy_above_hull_meV_per_atom": 13, "magnetic_order": "none"}, "notes_on_the_results": {"notes": ["Aligned by the mean electrostatic potential, HSE06's valence-band top lies 0.32 eV below r²SCAN+rVV10's, and its conduction-band bottom 0.12 eV above r²SCAN+rVV10's, whose gap is 1.27 eV with the supercell's settings. These values leave out spin–orbit coupling, which narrows the ground state's gap by 0.03 eV. Unless it is said below, a deep level stays put while those edges move, so its depth changes by that edge's shift.", "The level (+1/−1) takes more than one electron at once (negative U), and there the charge 0 lies 0.76 eV higher by a hydrogen-like estimate.", "At a charge of +1, it has 1 S at 1.34 Å. At a charge of −1, it has 3 La at 2.31 Å.", "Much of the conduction-band bottom lies on La, whose 4f levels r²SCAN+rVV10 misplaces, so the defect's levels are less sure than usual.", "The remaining notes are on the crystal's structure and ground state.", "Spin–orbit coupling narrows the gap in r²SCAN+rVV10 little, if at all. In our tests on such compounds of Pb, Bi or Po, that gap was typically 20 to 30% narrower than HSE06's, which may itself be too wide."]}, "run_times": {"this_property": ["Our DFT code, r²SCAN single point, 2 runs (60 atoms): 23 s (10 k-points) and 47 s (28 k-points) on 16 vCPUs (AMD EPYC).", "Our DFT code, r²SCAN single point with band energies, 2 runs (60 atoms, 10 k-points): 35 s (bands at 9 k-points) and 99 s (bands at 40 k-points) on 16 vCPUs (AMD EPYC).", "Our DFT code, HSE06 single point (60 atoms, 6 k-points): 12 min on 32 vCPUs (AMD EPYC).", "Our DFT code, r²SCAN single point with band energies (60 atoms, 21 k-points, bands at 4 k-points): 21 s on 16 vCPUs (AMD EPYC).", "Our DFT code, r²SCAN DFPT Γ-point phonons, permittivity and Born charges with their ground state (60 atoms, 16 k-points, further k-points of its own for the field's response): 15 min on 16 vCPUs (AMD EPYC).", "pydefect, finite-size charge corrections, 12 runs: 2 to 8 s each on 4 vCPUs (AMD EPYC), summing to 43 s.", "Its runs, timed or not, include those on the perfect crystal, and any on an element, but not those behind its hull of competing phases."]}}